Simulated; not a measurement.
{"formula": "Sc4Ru5Sn", "space_group": "P4/mmm", "property": "electric field gradients and quadrupole couplings", "method": {"name": "r²SCAN", "program": "dft", "known_error": "In our tests on 74 crystals, 83 quadrupole couplings of various elements lay typically 10% from the measured ones, and within 25% four times in five, though small ones can be far off."}, "notes": ["Spin–orbit coupling is left out, which can move the gradients at and beside Sn. In our tests it moved some heavy elements' by next to nothing, and Bi's in Bi₂Se₃ by over half."], "caution": "Some of these results are doubtful; see the notes after them.", "structure": {"cell": {"a": 3.205, "c": 15.877}, "sites": [["Sc", "2g", 0, 0, 0.1002], ["Sc", "2g", 0, 0, 0.3006], ["Ru", "1c", 0.5, 0.5, 0], ["Ru", "2h", 0.5, 0.5, 0.2009], ["Ru", "2h", 0.5, 0.5, 0.403], ["Sn", "1b", 0, 0, 0.5]], "relaxed_in": "r²SCAN", "starting_structure": "a calculated one from the Alexandria database"}, "values": {"sites": null}, "ground_state": {"method": "r²SCAN", "program": "dft", "energy_above_hull_meV_per_atom": 45, "magnetic_order": "none"}, "notes_on_the_results": {"notes": ["The gradients are for atoms at rest. Vzz is the tensor's principal value of largest size, in 10²¹ V/m², and η its asymmetry. C_Q is the size of eQVzz/h, for ⁴⁵Sc, which has spin 7/2 and Q = −220 mb (Stone, IAEA, INDC(NDS)-0833, 2021). A site's number counts its element's sites in the structure's order. None is given as a value, since a gradient at Sc didn't settle.", "The gradient at Sc1 didn't settle, since its Vzz of about +0.01 changes by 0.07 on a coarser mesh of k-points.", "At Sc2, Vzz = +0.30 along c and η = 0, so ⁴⁵Sc has C_Q = 1.61 MHz and its highest NQR line at 0.346 MHz. A coarser mesh of k-points changes it by 23%.", "Vzz at other sites: Ru1 −0.03, Ru2 −0.49, Ru3 −1.62, Sn −7.43. Vzz at Ru2 is unsure, since it changes much with the k-points.", "At another element's site that isn't called unsure, a coarser mesh of k-points may change the gradient by up to a quarter, or by 0.04 × 10²¹ V/m² where it is small."]}, "run_times": {"this_property": ["r²SCAN single point with electric field gradients (10 atoms, 2,592 k-points): 14 s on 16 vCPUs (AMD EPYC).", "r²SCAN single point with electric field gradients (10 atoms, 1,176 k-points): 31 s on 4 vCPUs (AMD EPYC).", "Together these used 5.8 vCPU-minutes."]}}